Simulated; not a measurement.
{"formula": "HgOsCl6", "space_group": "C2/c", "property": "electric field gradients and quadrupole couplings", "method": {"name": "r²SCAN+rVV10", "program": "dft", "known_error": "These runs use the DFT code's usual PAW data, as the ground state did."}, "notes": ["The gradients are for atoms at rest. Vzz is the tensor's principal value of largest size. A coupling is the size of eQVzz/h, for the isotope's tabulated quadrupole moment Q (Stone, IAEA, INDC(NDS)-0833, 2021). A site's number counts its element's sites in the structure's order.", "Spin–orbit coupling is left out, which can move the gradients at and beside Hg and Os. In our tests it moved some heavy elements' by next to nothing, and Bi's in Bi₂Se₃ by over half.", "We haven't compared a gradient at Hg and Os with measurement, so the known error doesn't cover it.", "The gradients are those of the magnetic state, whose order, uneven filling of the orbitals or slight distortion can give a site a gradient or an asymmetry that the structure's symmetry forbids. Where it makes a site's atoms differ, the largest is given. An NQR line leaves out the hyperfine field of that order, which would split it.", "The gradient at Os depends on how its open d shell is filled, which spin–orbit coupling, left out here, can change. In our tests on four salts of Fe with nearly degenerate d orbitals, the splittings were mostly 1.6 to 3 times too large.", "The remaining notes are on the crystal's structure and ground state.", "Without a U, the gap in r²SCAN+rVV10 of a compound with moments on an open d shell can be several times too narrow.", "With spin–orbit coupling a gap in r²SCAN+rVV10 is usually too narrow, so it needn't be nearer the real one than the gap without.", "The magnetic orders were compared without spin–orbit coupling, which is strong on Os, and can change which is lowest.", "r²SCAN+rVV10 can choose the wrong magnetic order, or give one to a crystal that really has none."], "caution": "Some of these results are doubtful; see the notes after them.", "values": {"sites": {"Hg": {"Vzz_1e21_V_per_m2": -27.1, "asymmetry": 0.92, "Vzz_axis": "at 25° to its shortest bond (to Cl)", "isotope": "201Hg", "quadrupole_coupling_size_MHz": 254, "highest_NQR_line_MHz": 144}, "Os": {"Vzz_1e21_V_per_m2": 17.2, "asymmetry": 0.33, "isotope": "189Os", "quadrupole_coupling_size_MHz": 357, "highest_NQR_line_MHz": 182}, "Cl1": {"Vzz_1e21_V_per_m2": 18.1, "asymmetry": 0.05, "isotope": "35Cl", "quadrupole_coupling_size_MHz": 35.7, "highest_NQR_line_MHz": 17.8}, "Cl2": {"Vzz_1e21_V_per_m2": 15.3, "asymmetry": 0.85, "isotope": "35Cl", "quadrupole_coupling_size_MHz": 30.3, "highest_NQR_line_MHz": 16.9}, "Cl3": {"Vzz_1e21_V_per_m2": -17.0, "asymmetry": 0.73, "isotope": "35Cl", "quadrupole_coupling_size_MHz": 33.6, "highest_NQR_line_MHz": 18.2}}}, "structure": {"cell": {"a": 10.838, "b": 6.03, "c": 13.5, "beta": 109.2}, "sites": [["Hg", "4e", 0, 0.5903, 0.25], ["Os", "4c", 0.25, 0.25, 0], ["Cl", "8f", 0.1485, 0.4097, 0.1058], ["Cl", "8f", 0.0514, 0.0952, 0.8961], ["Cl", "8f", 0.2015, 0.56, 0.8892]], "relaxed_in": "r²SCAN+rVV10", "starting_structure": "a calculated one from the Alexandria database"}, "ground_state": {"method": "r²SCAN+rVV10", "program": "dft", "energy_above_hull_meV_per_atom": 21, "magnetic_order": "antiferromagnetic"}, "notes_on_the_results": {"notes": ["Where the asymmetry is near 1, Vzz's sign and axis say little.", "The remaining notes are on the crystal's structure and ground state.", "The crystal's relaxation moved far from the starting structure.", "The ground state's band edges weren't searched for again with spin–orbit coupling, so its gap with that may be too wide.", "By the formula's charges, its Os has four 5d electrons, and in an octahedron spin–orbit coupling usually leaves such an ion with no moment (J = 0). So the real crystal may well have no moments on Os, and no order of them. In our tests K₂OsBr₆ and Ba₂YIrO₆ kept their moments even with the coupling, though both are really non-magnetic (Warzanowski et al., doi:10.1103/PhysRevB.108.125120, 2023; and Hammerath et al., arXiv:1707.06027, 2017)."]}, "run_times": {"this_property": ["r²SCAN+rVV10 single point with electric field gradients (32 atoms, 50 k-points, spin-polarised): 71 s on 16 vCPUs (Intel Xeon)."]}}